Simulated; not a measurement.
{"title": "Si₂H₆(g) → Si₂H₅* + H*, at two neighbouring top atoms (bare Si and bare Si) on otherwise H-covered Si(111)", "sort": "dissociative adsorption", "process": "epitaxy on Si from the vapour, or its doping, pretreatment or contamination", "equation": "Si₂H₆(g) → Si₂H₅* + H*", "surface": "H-covered Si(111): unreconstructed. Each dangling bond bears H, except at the reacting site. The site is two neighbouring top atoms (Si and Si), which are bare. What it costs to uncover a site isn't counted. In the equation, * marks a group on the surface.", "molecules": ["disilane"], "series": [{"series": "dissociative adsorption, as the face changes (reaction: Si₂H₆(g) → Si₂H₅* + H*; crystal: Si; cover of the other sites: H)", "what_changes": "the face", "here": "(111), at two neighbouring top atoms (bare Si and bare Si)"}, {"series": "dissociative adsorption, as the reaction changes (crystal: Si; face: (111); cover of the other sites: H; at two neighbouring top atoms (bare Si and bare Si))", "what_changes": "the reaction", "here": "Si₂H₆(g) → Si₂H₅* + H*"}], "method": {"slab": "The slab has 8 atomic layers, and was built at the bulk's r²SCAN+rVV10 lattice constants. Its lowest two layers are held, as is the underside's ending of H. The top's reconstruction and cover were chosen, and weren't tested against others. For this record DFT relaxed all but the 27 held atoms of the slab's 88 (Si₇₂H₁₆), in a periodic cell of 11.53 by 11.53 Å at 120° (1.15 nm²) that is 30 Å high.", "dft": "Plane-wave PAW DFT in our DFT code, with a cutoff of 510 eV (around which the plane waves fade out), a 2×2 mesh of k-points shifted from Γ by 0.5 and 0.5 of a step, Gaussian smearing of 0.02 eV and a dipole correction. Each gas is one molecule in a box, at the same cutoff. Structures were converged on r²SCAN+rVV10's own forces, to 0.03 eV/Å unless a doubt says otherwise, by our optimiser, in which a learned potential only chooses the next point. Each energy is then a single point with a search for lower electronic states, magnetic ones included. The values in HSE06-D3(BJ), rev-vdW-DF2 and RPBE are such single points on r²SCAN+rVV10's structures, and not those methods' own minima or saddles. RPBE has no dispersion term, so can put a state that dispersion binds, as it does a large adsorbed molecule, far too high.", "search": "Paths were searched with the potential PET-MAD (PET-MAD-S 1.6, learned from r²SCAN without spin), with D3(BJ) added. From 2 choices of reacting atoms it relaxed 110 poses with the bonds half made, tried to climb from 19 of them to saddles, and drove the bonds from 10 other starts, and found 10 paths, repeats included. 2 of the lowest paths were then tried in DFT. The record gives one that runs downhill from the gas if there is one, and otherwise the lowest, preferring those without side reactions. Each saddle has a negative curvature in DFT, and was followed down on both sides. A lower path, or another reaction altogether, may exist. Any barrier between the gas and the path's start wasn't searched for in DFT.", "zero_point_terms": "They are harmonic, from the vibrations of 15 atoms at and around the reacting bonds, with all the others held. Each is for r²SCAN+rVV10's own states, and needn't suit a method whose value is between others."}, "known_errors": ["This sort of step missed our check against measurements. Against 3 measured activation energies of hydrides' and HCl's sticking on Si(001) and Ge(001), with zero-point terms added and the lowest of our mechanisms for each, r²SCAN+rVV10 was off by 0.33 eV on average (98% of their mean size), and too low in each. On the same structures the error was 0.26 eV (77%) in HSE06-D3(BJ), 0.21 eV (62%) in rev-vdW-DF2, 0.19 eV (57%) in RPBE. An apparent activation energy of sticking is only a rough measure of the saddle's energy from the gas.", "In 94 random steps of this kind, a second search with two to four times the tries found a path more than 0.1 eV lower, or one with no barrier, in 6, where barriers averaged 1.0 eV. Six slower ones hadn't ended, and neither search can find a mechanism that wasn't among its routes.", "On our structures, mostly of non-metals, VASP's single points repeated 133 of r²SCAN+rVV10's barriers to 0.008 eV on average (1% of their mean size), and 159 reaction energies to 0.012 eV (1%). A finer k-mesh moved such values by under 0.01 eV on average (under 1%), and by 0.17 eV at most.", "Energies are electronic ones, extrapolated to no smearing, with no zero-point, thermal or entropy terms and no spin–orbit coupling. They hold for this slab and coverage, and the slab's size wasn't varied for this case."], "doubts": ["Some of these results are doubtful; see the notes after them."], "reacting_bonds": {"site_and_mechanism": "Si₂H₅ goes to a surface Si atom and H to the other", "bonds_to_form": ["Si90–Si5", "H91–Si1"], "bonds_to_break": ["Si90–H91"]}, "outcome": "One saddle was found on the path.", "values": [{"quantity": "barrier", "definition": "The energy of the saddle less that of the path's start.", "eV": {"r²SCAN+rVV10": 0.07, "HSE06-D3(BJ)": 0.07, "rev-vdW-DF2": 0.07, "RPBE": 0.11}, "agreement": "The slab's 3 methods with dispersion span 0.00 eV.", "zero_point_term_to_add_eV": {"r²SCAN+rVV10": -0.02}}, {"quantity": "saddle's energy from the gas", "definition": "The energy of the saddle less that of the reactants apart. It's negative where the saddle lies below the gas's level.", "eV": {"r²SCAN+rVV10": -0.21, "HSE06-D3(BJ)": -0.38, "rev-vdW-DF2": -0.46, "RPBE": 0.2}, "agreement": "The slab's 3 methods with dispersion agree on the sign, and span 0.25 eV, or 119% of r²SCAN+rVV10's value. RPBE, without dispersion, has the opposite sign to r²SCAN+rVV10.", "zero_point_term_to_add_eV": {"r²SCAN+rVV10": -0.01}}, {"quantity": "reverse barrier", "definition": "The energy of the saddle less that of the path's end.", "eV": {"r²SCAN+rVV10": 2.4, "HSE06-D3(BJ)": 2.44, "rev-vdW-DF2": 2.18, "RPBE": 2.19}, "agreement": "The slab's 3 methods with dispersion span 0.26 eV, or 11% of r²SCAN+rVV10's value.", "zero_point_term_to_add_eV": {"r²SCAN+rVV10": -0.06}}, {"quantity": "largest rise", "definition": "Each method's own largest rise from one state to a later one, between the reactants and the products, among the states that it calculated. In r²SCAN+rVV10 it's from the path's start to the saddle.", "eV": {"r²SCAN+rVV10": 0.07, "HSE06-D3(BJ)": 0.07, "rev-vdW-DF2": 0.07, "RPBE": 0.2}, "agreement": "The slab's 3 methods with dispersion span 0.00 eV.", "zero_point_term_to_add_eV": {"r²SCAN+rVV10": -0.02}}, {"quantity": "adsorption energy", "definition": "The energy of the path's start less that of the reactants apart. It's negative where the gas binds, before it reacts. Only places near the reacting sites were searched.", "eV": {"r²SCAN+rVV10": -0.28, "HSE06-D3(BJ)": -0.45, "rev-vdW-DF2": -0.53, "RPBE": 0.09}, "agreement": "The slab's 3 methods with dispersion agree on the sign, and span 0.25 eV, or 89% of r²SCAN+rVV10's value. RPBE, without dispersion, has the opposite sign to r²SCAN+rVV10.", "zero_point_term_to_add_eV": {"r²SCAN+rVV10": 0.01}}, {"quantity": "reaction energy", "definition": "The energy of the path's end less that of the reactants apart. It's negative where the step releases energy. The product is the minimum in which this path ends, and may not be the lowest.", "eV": {"r²SCAN+rVV10": -2.61, "HSE06-D3(BJ)": -2.81, "rev-vdW-DF2": -2.63, "RPBE": -2.0}, "agreement": "The slab's 3 methods with dispersion agree on the sign, and span 0.20 eV, or 8% of r²SCAN+rVV10's value. RPBE, without dispersion, has the same sign as r²SCAN+rVV10.", "zero_point_term_to_add_eV": {"r²SCAN+rVV10": 0.05}}], "rate_constants": {"about": "log₁₀ of rates in s⁻¹ over one saddle at one site, by harmonic transition-state theory. Each takes its method's energies, and r²SCAN+rVV10's quantum vibrations of the atoms that the zero-point terms cover, with those under 50 cm⁻¹ raised to that. The spread is that of the methods with dispersion. It isn't the whole error, since tunnelling, other paths, anharmonic motion and the other atoms' entropy are left out. None is given where a barrier is too low for the theory, or from a molecule that the method binds by under 3kT. They haven't been checked against measurements, and aren't rates of growth or etching.", "tables": [{"of": "From the gas over the saddle. It's for a free site and an ideal gas at 1 Torr, and holds while adsorbed molecules mostly desorb again. None is given where they would mostly fill the site.", "rates": [{"celsius": 400, "log10_per_second": {"r²SCAN+rVV10": 3.0, "HSE06-D3(BJ)": 4.2, "rev-vdW-DF2": null, "RPBE": -0.1}}, {"celsius": 600, "log10_per_second": {"r²SCAN+rVV10": 2.8, "HSE06-D3(BJ)": 3.7, "rev-vdW-DF2": 4.2, "RPBE": 0.4}, "spread_in_decades": 1.4}, {"celsius": 800, "log10_per_second": {"r²SCAN+rVV10": 2.7, "HSE06-D3(BJ)": 3.5, "rev-vdW-DF2": 3.8, "RPBE": 0.8}, "spread_in_decades": 1.1}, {"celsius": 1000, "log10_per_second": {"r²SCAN+rVV10": 2.6, "HSE06-D3(BJ)": 3.3, "rev-vdW-DF2": 3.6, "RPBE": 1.0}, "spread_in_decades": 1.0}]}, {"of": "From the path's start over the saddle. The molecule can desorb instead, so this doesn't rank gases by how readily they react.", "rates": [{"celsius": 400, "log10_per_second": {"r²SCAN+rVV10": 11.5, "HSE06-D3(BJ)": 11.5, "rev-vdW-DF2": 11.5, "RPBE": null}, "spread_in_decades": 0.0}, {"celsius": 600, "log10_per_second": {"r²SCAN+rVV10": 11.6, "HSE06-D3(BJ)": 11.6, "rev-vdW-DF2": 11.5, "RPBE": null}, "spread_in_decades": 0.1}, {"celsius": 800, "log10_per_second": {"r²SCAN+rVV10": null, "HSE06-D3(BJ)": 11.6, "rev-vdW-DF2": 11.6, "RPBE": null}}, {"celsius": 1000, "log10_per_second": {"r²SCAN+rVV10": null, "HSE06-D3(BJ)": 11.7, "rev-vdW-DF2": 11.6, "RPBE": null}}]}, {"of": "Backwards from the path's end over the saddle.", "rates": [{"celsius": 400, "log10_per_second": {"r²SCAN+rVV10": -4.7, "HSE06-D3(BJ)": -5.0, "rev-vdW-DF2": -3.1, "RPBE": -3.2}, "spread_in_decades": 1.9}, {"celsius": 600, "log10_per_second": {"r²SCAN+rVV10": -0.7, "HSE06-D3(BJ)": -0.9, "rev-vdW-DF2": 0.6, "RPBE": 0.5}, "spread_in_decades": 1.5}, {"celsius": 800, "log10_per_second": {"r²SCAN+rVV10": 1.9, "HSE06-D3(BJ)": 1.7, "rev-vdW-DF2": 2.9, "RPBE": 2.9}, "spread_in_decades": 1.2}, {"celsius": 1000, "log10_per_second": {"r²SCAN+rVV10": 3.6, "HSE06-D3(BJ)": 3.5, "rev-vdW-DF2": 4.5, "RPBE": 4.5}, "spread_in_decades": 1.0}]}]}, "notes": ["HSE06-D3(BJ)'s values are less sure, since the program warned of the saddle (dispersion reference change)."], "states": {"about": "All of these are r²SCAN+rVV10's, unless a key names another method. An atom's number is its place in the cell, and a bonded neighbour is any atom within about 1.3 times the sum of the covalent radii, which at a saddle can be a mere contact. Energies count from the surface before the step, with any arriving gas far away. An imaginary wavenumber is from DFT's curvature along a direction that the optimiser's model gave, so its size is a lower limit. Stiff vibrations are the harmonic ones above 1300 cm⁻¹, of the atoms around the reacting bonds alone. Bader's charges are left out where their basins were doubtful, and on a slab with covalent bonds between like atoms, where their signs can mislead. Löwdin's are on another scale, and are too positive by the electrons that their orbitals miss, as their mean shows. Atoms' moments are Hirshfeld's. A slab's gap and edges are those of the whole thin slab at its k-points, surface states and underside included, so they aren't the material's own. Those points omit Γ, so they can overstate even the slab's gap, and serve only to compare states. Where a molecule has no bound empty level, its LUMO is a state of its box. The dipole is the whole cell's, and is positive where its positive end is on top.", "in_order": [{"state": "the surface before the step", "is": "a minimum", "bonded_neighbours_Å": {"Si1": "Si10 2.33, Si14 2.33, Si13 2.33", "Si5": "Si18 2.33, Si14 2.33, Si17 2.33"}, "loewdin_charges_e": {"Si1": 0.03, "Si5": 0.03, "mean of all atoms": 0.04}, "moments_muB": {"cell": 0.0, "Si1": -0.58, "Si5": 0.58}, "gap_eV": {"r²SCAN+rVV10": 1.05, "HSE06-D3(BJ)": 1.42}, "band_edges_from_the_vacuum_eV": {"r²SCAN+rVV10": {"highest_filled": -5.02, "lowest_empty": -3.98}, "HSE06-D3(BJ)": {"highest_filled": -5.24, "lowest_empty": -3.82}}, "dipole_e_Å": -0.02}, {"state": "the arriving gas", "is": "a molecule of Si₂H₆", "lengths_Å": {"Si90–H91": 1.48}, "stiff_vibrations_per_cm": [2209, 2214, 2215, 2216, 2224, 2225], "bonded_neighbours_Å": {"Si90": "H93 1.48, H92 1.48, H91 1.48, Si89 2.34", "H91": "Si90 1.48"}, "loewdin_charges_e": {"Si90": 0.4, "H91": -0.07, "mean of all atoms": 0.05}, "homo_lumo_gap_eV": {"r²SCAN+rVV10": 7.19, "HSE06-D3(BJ)": 7.45}}, {"state": "the path's start", "is": "a minimum", "energy_eV": -0.28, "lengths_Å": {"Si90–Si5": 4.39, "H91–Si1": 1.76, "Si90–H91": 1.56}, "stiff_vibrations_per_cm": [1871, 2177, 2224, 2248, 2248, 2266], "bonded_neighbours_Å": {"Si1": "H91 1.76, Si14 2.33, Si13 2.34, Si10 2.34", "Si5": "Si14 2.36, Si17 2.37, Si18 2.37", "Si90": "H93 1.48, H92 1.48, H91 1.56, Si89 2.34", "H91": "Si90 1.56, Si1 1.76"}, "loewdin_charges_e": {"Si1": 0.26, "Si5": -0.24, "Si90": 0.48, "H91": -0.1, "mean of all atoms": 0.04}, "gap_eV": {"r²SCAN+rVV10": 0.91, "HSE06-D3(BJ)": 1.29}, "dipole_e_Å": 0.32}, {"state": "the saddle", "is": "a saddle", "energy_eV": -0.21, "lengths_Å": {"Si90–Si5": 3.52, "H91–Si1": 1.75, "Si90–H91": 1.62}, "angles_deg": {"H91–Si90–Si5": 67, "Si90–H91–Si1": 168}, "imaginary_wavenumber_per_cm": 41, "stiff_vibrations_per_cm": [1587, 2149, 2180, 2227, 2239, 2250], "bonded_neighbours_Å": {"Si1": "H91 1.75, Si14 2.32, Si13 2.34, Si10 2.35", "Si5": "Si14 2.33, Si17 2.36, Si18 2.38", "Si90": "H93 1.48, H92 1.49, H91 1.62, Si89 2.33", "H91": "Si90 1.62, Si1 1.75"}, "loewdin_charges_e": {"Si1": 0.23, "Si5": -0.19, "Si90": 0.43, "H91": -0.11, "mean of all atoms": 0.04}, "gap_eV": {"r²SCAN+rVV10": 0.89, "HSE06-D3(BJ)": 1.22}, "dipole_e_Å": 0.1}, {"state": "the path's end", "is": "a minimum", "energy_eV": -2.61, "lengths_Å": {"Si90–Si5": 2.35, "H91–Si1": 1.5, "Si90–H91": 3.75}, "stiff_vibrations_per_cm": [2144, 2178, 2186, 2205, 2219, 2226], "bonded_neighbours_Å": {"Si1": "H91 1.50, Si10 2.35, Si13 2.35, Si14 2.35", "Si5": "Si18 2.35, Si90 2.35, Si17 2.35, Si14 2.35", "Si90": "H93 1.49, H92 1.49, Si89 2.34, Si5 2.35", "H91": "Si1 1.50"}, "loewdin_charges_e": {"Si1": 0.15, "Si5": 0.02, "Si90": 0.23, "H91": -0.05, "mean of all atoms": 0.04}, "gap_eV": {"r²SCAN+rVV10": 1.26, "HSE06-D3(BJ)": 1.67}, "dipole_e_Å": 0.0}]}, "structures": {"about": "Positions in Å of the reacting groups and the atoms that hold them, with the vacuum along +z. The slab is periodic in its plane, so two bonded atoms may be printed a cell apart. The minima and saddles are r²SCAN+rVV10's.", "the path's start": "Si1 0.06 2.24 17.31; Si5 1.91 5.53 18.02; Si10 0.00 -0.06 16.90; Si13 -1.95 3.36 16.89; Si14 1.99 3.48 16.87; Si17 0.10 6.60 16.93; Si18 3.75 6.59 16.96; Si89 1.09 4.15 21.65; Si90 -0.17 2.55 20.48; H91 0.38 2.47 19.03; H92 0.01 1.16 20.95; H93 -1.61 2.86 20.34; H94 0.60 5.50 21.33; H95 0.84 3.85 23.09; H96 2.53 3.97 21.35", "the saddle": "Si1 0.08 2.27 17.40; Si5 1.88 5.47 17.92; Si10 0.00 -0.04 16.95; Si13 -1.93 3.36 16.91; Si14 2.00 3.43 16.80; Si17 0.07 6.61 16.92; Si18 3.76 6.59 16.98; Si89 2.47 4.59 21.30; Si90 0.59 3.46 20.50; H91 0.48 2.78 19.03; H92 0.37 2.16 21.20; H93 -0.66 4.25 20.59; H94 2.16 6.04 21.21; H95 2.70 4.22 22.73; H96 3.69 4.26 20.53", "the path's end": "Si1 0.01 2.22 17.66; Si5 1.93 5.55 17.69; Si10 0.01 0.00 16.89; Si13 -1.92 3.33 16.91; Si14 1.93 3.34 16.90; Si17 0.01 6.65 16.91; Si18 3.85 6.66 16.91; Si89 2.63 7.16 21.32; Si90 1.83 5.37 20.04; H91 0.01 2.21 19.16; H92 2.61 4.16 20.43; H93 0.41 5.12 20.40; H94 1.97 8.43 20.95; H95 2.33 6.87 22.75; H96 4.09 7.30 21.16"}, "notes_on_the_results": {"doubts": ["At the saddle none of the step's own bonds is clearly forming or breaking: each is either well beyond a bond's length or little changed by the unstable mode, in which H93 moves most. So it's either a very loose saddle or that of another motion on the way, such as a group's turning. Values that rest on it are this path's, and a better path may lie lower."]}, "run_times": ["relaxations with the learned potential PET-MAD and D3(BJ) (88 atoms): 55 s on 8 vCPUs (AMD EPYC).", "r²SCAN+rVV10 relaxation in our DFT code, with the learned potential PET-MAD choosing the steps, 8 runs (88 to 96 atoms): 64 to 160 s each on 16 vCPUs (AMD EPYC).", "r²SCAN+rVV10 single point in our DFT code, with a search for lower electronic states, 11 runs (88 to 96 atoms): 125 to 241 s each on 16 vCPUs (AMD EPYC).", "search for the step's paths with the learned potential PET-MAD and D3(BJ) (96 atoms): 2,406 s on 16 vCPUs (AMD EPYC).", "r²SCAN+rVV10 relaxation of a molecule in our DFT code, with the learned potential PET-MAD choosing the steps (8 atoms): 16 s on 8 vCPUs (AMD EPYC).", "r²SCAN+rVV10 single point of a molecule in our DFT code, with a search for lower electronic states (8 atoms): 25 s on 8 vCPUs (AMD EPYC).", "r²SCAN+rVV10 search for saddles and their ends in our DFT code, with the learned potential PET-MAD choosing the steps (96 atoms): 1,403 s on 16 vCPUs (AMD EPYC).", "rev-vdW-DF2 single point of a molecule in our DFT code, with a search for lower electronic states (8 atoms): 11 s on 8 vCPUs (AMD EPYC).", "RPBE single point of a molecule in our DFT code, with a search for lower electronic states (8 atoms): 6 s on 8 vCPUs (AMD EPYC).", "HSE06-D3(BJ) single point of a molecule in our DFT code, with a search for lower electronic states (8 atoms): 13 s on 8 vCPUs (AMD EPYC).", "rev-vdW-DF2 single point in our DFT code, with a search for lower electronic states (88 atoms): 106 s on 16 vCPUs (AMD EPYC).", "RPBE single point in our DFT code, with a search for lower electronic states (88 atoms): 96 s on 16 vCPUs (AMD EPYC).", "HSE06-D3(BJ) single point in our DFT code, with a search for lower electronic states (88 atoms): 16 s on one H200.", "rev-vdW-DF2 single points on 3 structures in our DFT code, with a search for lower electronic states (96 atoms): 178 s on 16 vCPUs (AMD EPYC).", "RPBE single points on 3 structures in our DFT code, with a search for lower electronic states (96 atoms): 191 s on 16 vCPUs (AMD EPYC).", "HSE06-D3(BJ) single points on 3 structures in our DFT code, with a search for lower electronic states (96 atoms): 47 s on one H200.", "r²SCAN+rVV10 force constants by finite differences in our DFT code, 4 runs (88 to 96 atoms): 720 to 1,219 s each on 16 vCPUs (AMD EPYC).", "r²SCAN+rVV10 force constants by finite differences in our DFT code (8 atoms): 80 s on 8 vCPUs (AMD EPYC)."]}